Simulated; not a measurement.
{"formula": "Sm3AgSiS7", "space_group": "P6_3", "property": "orbital make-up of the electronic states", "method": {"name": "r²SCAN, with Löwdin's projections of the states", "program": "our DFT code", "known_error": "In our tests on 61 crystals, our DFT code and VASP agreed within 0.05 eV on a centre and 1 point on a share nine times in ten, but another choice of orbitals often changes a share by 10 to 60% of itself, and typically moves a centre by 0.1 eV, or by 0.3 for an early metal's d and 0.7 for a metal's p."}, "notes": ["Our DFT code projects the states on free atoms' orbitals, made orthogonal by Löwdin's method, and our own script averages over energy, so counts and shares are approximate.", "A shell's centre is the mean energy of the middle 80% of its filled states, over all its element's atoms, and its marks are the means around their 10% and 90% points. Its count includes its share of the bonds, so a formally empty shell has one too.", "Energies are from the valence-band top, and states are counted down to −12 eV, or −17 for Sm 5d, Si 3p and S 3p. A shell may have gaps between its marks, so its centre is a mean and needn't be a level. Weight in a distant band can pull a mark far out, and the centre too.", "The shares of the highest filled and the lowest empty state are means over any states that are degenerate with them. Those within 0.3 eV can differ, since a flatter band nearby can outweigh that state.", "The rest of the states lies in shells that aren't named, such as most elements' outer s, or in no orbital, as between the atoms. Most metals' empty p shells aren't projected on, so their neighbours' counts and shares take in part of that weight.", "The d shell of Sm is wide enough to take in part of the neighbours' states, so its weight in the filled states can be too high.", "The remaining notes are on the crystal's structure and ground state.", "Sm is calculated as trivalent, with its 4f electrons held in the core, so their moment and levels are left out. Its PAW file is pslibrary's, regenerated with an added f projector that was set by agreement with VASP.", "Sm's empty 4f level may really lie below the conduction band, and narrow the gap.", "r²SCAN puts Cu's and Ag's filled d levels too high, so such a compound's gap is typically 0.6 to 1.1 eV too narrow, and can close."], "values": {"filled_shells": {"Ag 4d": {"electrons_per_atom": 9.7, "centre_eV": -3.86, "lower_mark_eV": -4.8, "upper_mark_eV": -1.5}, "Sm 5d": {"electrons_per_atom": 1.8, "centre_eV": null, "lower_mark_eV": null, "upper_mark_eV": -1.0}, "Si 3p": {"electrons_per_atom": 2.2, "centre_eV": null, "lower_mark_eV": null, "upper_mark_eV": -2.9}, "S 3p": {"electrons_per_atom": 4.7, "centre_eV": -2.39, "lower_mark_eV": -4.8, "upper_mark_eV": -0.7}}, "shares_within_0.3_eV_of_the_valence_band_top_percent": {"S 3p": 80, "Ag 4d": 10, "Sm 5d": 6, "the rest": 3}, "shares_within_0.3_eV_of_the_conduction_band_bottom_percent": {"Sm 5d": 81, "S 3p": 6, "Si 3p": 2, "the rest": 11}, "shares_of_the_highest_filled_state_percent": {"S 3p": 82, "Ag 4d": 10, "Sm 5d": 4, "the rest": 3}, "shares_of_the_lowest_empty_state_percent": {"Sm 5d": 82, "S 3p": 4, "Si 3p": 3, "the rest": 11}}, "structure": {"cell": {"a": 10.209, "c": 5.711}, "sites": [["Ag", "2a", 0, 0, 0], ["Sm", "6c", 0.1243, 0.36, 0.4537], ["Si", "2b", "1/3", "2/3", 0.8632], ["S", "2b", "1/3", "2/3", 0.231], ["S", "6c", 0.093, 0.2697, 0.9703], ["S", "6c", 0.1139, 0.5898, 0.7167]], "relaxed_in": "r²SCAN", "starting_structure": "a calculated one from the Materials Project"}, "ground_state": {"method": "r²SCAN", "program": "our DFT code", "energy_above_hull_meV_per_atom": 0, "magnetic_order_without_4f_moments": "none"}, "notes_on_the_results": {"notes": ["Part of Sm 5d lies far down, among the s bands, which pull its lower mark down to −11.2 eV, and can pull its centre too, which comes out at −3.32 eV, so neither is given as a value.", "Part of Si 3p lies far down, among the s bands, which pull its lower mark down to −12.6 eV, and can pull its centre too, which comes out at −7.05 eV, so neither is given as a value."]}, "run_times": {"this_property": ["Our DFT code, r²SCAN single point with density of states (24 atoms, 45 k-points, 490-point k-mesh for the density of states): 73 s on 16 vCPUs (AMD EPYC)."]}}